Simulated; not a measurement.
{"formula": "Ti5TaIn4", "space_group": "P4/mmm", "property": "magnetocrystalline anisotropy and orbital moments", "method": {"name": "r²SCAN with spin–orbit coupling, in the projected form, by second variation, summed by tetrahedra", "program": "dft", "known_error": "On 20 ferromagnetic metals in our tests, given their measured structures and orders, it had the measured easy direction for 16 and the anisotropy constant within a factor of two for 10, but another order can reverse its sign. r²SCAN has no unique form for spins that can tilt. On 60 random magnets with small cells, in the DFT code but with smearing, older PAW data and coarser k-meshes, the spin–orbit part in its multicollinear form, which we trust less, differed from the projected form's by a median of 21%, and had the other sign for 6. In the projected form, second variation came within 10% of self-consistent runs for 56 of the 58 of those that had both."}, "notes": ["With so heavy an element, second variation can be a third off a self-consistent result.", "The anisotropy is for 0 K, and includes the dipolar energy. We haven't tested the orbital moments against measurements.", "The remaining notes are on the crystal's structure and ground state.", "r²SCAN can give a metal moments that are too large, or that the real one lacks, and can choose the wrong order."], "caution": "The crystal's structure or ground state is in some doubt; see the notes after the results.", "values": {"anisotropy_constant_MJ_per_m3": 0.13, "anisotropy_energy_meV_per_magnetic_atom": 0.051, "easy_axis": "c", "hard_axis": "a", "direction_is_clear_of_the_k_point_error": true, "orbital_moments_μB": {"spins along c": {"Ti1": -0.017, "Ti2": -0.02, "Ti3": -0.004}, "spins along b": {"Ti1": -0.032, "Ti2": -0.033, "Ti3": -0.004}}}, "structure": {"cell": {"a": 2.966, "c": 21.591}, "sites": [["Ti", "1a", 0, 0, 0], ["Ti", "2g", 0, 0, 0.2014], ["Ti", "2g", 0, 0, 0.4059], ["Ta", "1d", 0.5, 0.5, 0.5], ["In", "2h", 0.5, 0.5, 0.1005], ["In", "2h", 0.5, 0.5, 0.3019]], "relaxed_in": "r²SCAN", "starting_structure": "a calculated one from the Alexandria database"}, "ground_state": {"method": "r²SCAN", "program": "dft", "energy_above_hull_meV_per_atom": 43, "magnetic_order": "antiferromagnetic"}, "notes_on_the_results": {"notes": ["In the calculated order, spins are opposed in half of the Ti1–Ti1 pairs at 2.97 Å and in half of the Ti2–Ti2 pairs at 2.97 Å. An element's sites are numbered as they come in the structure. The real crystal's pattern can be another.", "Spin–orbit coupling is added to the collinear state by second variation. In r²SCAN the spin moments within atomic spheres are Ti1 ±0.81, Ti2 ±0.91, Ti3 ±0.08 μB.", "The easiest direction is c. Spins along b cost 0.051 meV per magnetic atom more, and along a, the hardest, 0.058. The barrier between the first two is K = 0.129 MJ/m³, to within about 0.032 from the k-points and how they are summed. The order has less symmetry than the crystal, and this is for the domain whose spins are reversed by the shortest step along b and kept by that along a.", "In meV per magnetic atom, the energy along b less that along c is made of +0.0193 from spin–orbit coupling in second variation with smearing, +0.0250 from removing the smearing and +0.0068 from the dipolar fields between the atoms (without a sample's shape). Half the change in each element's spin–orbit energy is Ti −0.0055, Ta +0.0332, In −0.0191. That splits what two elements cause together equally between them, and would add up to the first part if second order were exact. Here the shares add up to +0.0087, which is far from it, so they are at best a rough guide to which element causes the anisotropy.", "Orbital moments are means over a site's atoms, projected on orthogonalised (Löwdin) atomic orbitals, in second variation, and positive where parallel to the atom's spin.", "The dipolar part is summed over the spin density of the run without spin–orbit coupling. It leaves out each atom's field on itself, taking an atom to be all the points that lie nearest to it.", "In its projected form, r²SCAN sees the spin density only along the direction that is being tested, so a tilt of the spins away from that direction has no exchange field.", "The finest k-mesh has 880 points. The directions' energies are summed on it by tetrahedra, which have no smearing but converge more slowly with the k-mesh. The density, the spin and orbital moments and the elements' shares have a Gaussian smearing of 0.1 eV. The PAW data and the cutoff, of 396 eV, are the defaults of the DFT code.", "The remaining notes are on the crystal's structure and ground state.", "In its magnetic order, a distortion strains the crystal by up to 0.3%, which is averaged out in the structure that is given."]}, "run_times": {"this_property": ["r²SCAN single point (20 atoms, 110 k-points, spin-polarised): 76 s on 8 vCPUs (Intel Xeon).", "NumPy and SciPy, dipolar sum over the spin density: 15 s on 8 vCPUs (Intel Xeon).", "r²SCAN single point with force-theorem magnetic anisotropy, continued from the converged state, 2 runs (20 atoms, 110 k-points, spin-polarised): 2.8 min and 10 min (880-point k-mesh for the non-self-consistent bands) on 8 vCPUs (Intel Xeon).", "Together these used 1.9 vCPU-hours."]}}